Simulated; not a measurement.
{"formula": "Cs2LiAl3F12", "space_group": "R-3m", "property": "point defect", "of": {"defect": "interstitial Cs"}, "method": {"name": "r²SCAN supercell at one k-point, searched from several starting structures in PBEsol, corrected for its size, and set against HSE06's band edges", "program": "VASP 6.6.1, with our DFT code for the band edges and the permittivity, and pydefect 0.10.1 for the correction"}, "notes": ["Charges from +1 to −1 were calculated, in a supercell of 72 atoms whose images lie 9.9 Å apart. There, at one mean-value k-point, away from Γ, VASP relaxed six defect structures with PBEsol, and then, with r²SCAN, the best at each charge that the defect held. A relaxation stops, often at its first step in the second functional, once it is predicted to gain under 4 meV more in the first or 8 meV in the second, and that gain is counted. One that runs out of steps may have up to 50 meV left. The size correction (after Kumagai and Oba) uses a static permittivity of 5.5 to 8.2 by axis.", "Only its likeliest places were calculated, so a lower one may have been missed. Only the nearest neighbours are listed, so longer bonds may be left out.", "The remaining notes are on the crystal's structure and ground state.", "The gap of a halide in r²SCAN is typically 25 to 35% too narrow, by our tests."], "caution": "Some of these results are doubtful; see the notes after them.", "structure": {"cell": {"a": 6.974, "c": 17.488}, "sites": [["Cs", "6c", 0, 0, 0.373], ["Li", "3a", 0, 0, 0], ["Al", "9d", 0.5, 0, 0.5], ["F", "18h", 0.1255, 0.8745, 0.1821], ["F", "18h", 0.1385, 0.8615, 0.9317]], "relaxed_in": "r²SCAN", "starting_structure": "a measured one from the Crystallography Open Database"}, "values": {"stable_charges": null, "transition_levels": null, "formation_energy_with_fermi_level_at_valence_band_top_eV": null, "formation_energy_with_fermi_level_in_mid_gap_eV": null}, "ground_state": {"method": "r²SCAN", "program": "our DFT code", "energy_above_hull_meV_per_atom": 0, "magnetic_order": "none"}, "notes_on_the_results": {"notes": ["The band edges are HSE06's, by our DFT code, 9.6 eV apart. Aligned by the mean electrostatic potential, HSE06's valence-band top lies 1.13 eV below r²SCAN's, and its conduction-band bottom 0.17 eV above r²SCAN's, whose gap is 8.31 eV with the supercell's settings. Unless it is said below, a deep level stays put while those edges move, so its depth changes by that edge's shift.", "The defect's levels aren't settled, since at a charge of −1 the whole cell rearranged. Started from the same rearrangement, the perfect supercell gains nothing that matters in PBEsol, so the rearrangement is the defect's own, and reaches too far for this cell.", "The study goes on without counting those runs of the defect, so none of the numbers below is settled. That leaves no calculated state at a charge of −1, though one there may be stable. It may lie far lower, so any formation energy below may be far too high, and any charge beyond those that were calculated is a guess. As the Fermi level rises through the gap, the defect's charge goes from +1 to 0. (+1/0) lies 8.62 eV above the valence-band top and 1.00 eV below the conduction-band bottom: its electron traps itself on a single Al (one with 6 F neighbours). That comes from the closed shell's own orbital, counted from the band edge, which avoids the self-interaction that spreads such a carrier. This level moves with that edge, so HSE06's shift is no part of its depth. In our tests an electron that spreads this far over its neighbours came out up to 1 eV deeper than in HSE06, where that charge often wasn't stable.", "At a charge of +1, it has 6 F at 2.66 to 2.84 Å and 2 Cs at 3.10 to 3.14 Å, and 2 Cs atoms have moved 1.0 Å away from it. At a charge of 0 the defect has the trapped electron. 42% of its orbital is on one Al, with 39% in all on four F nearby. The Al's 6 bonds to F, of 1.75 to 1.86 Å, lengthen by between 0.05 and 0.96 Å. The Al moves 0.18 Å relative to those neighbours.", "Formation energy, not settled: 1.50 eV with the Fermi level in mid-gap (−3.31 eV at the valence-band top and 5.31 eV at the conduction-band bottom), under the conditions of growth that favour the defect most, with a chemical potential, counted from the element at 0 K, of −0.86 eV for Cs, in equilibrium with elemental Al, solid Cs₂AlF₅ and solid Cs₂LiAlF₆ from the Materials Project. Under the conditions that favour it least, it costs 4.72 eV more. Where the energy is below zero, the defect would form until it had moved the Fermi level.", "At a charge of 0 the defect can capture a hole from the valence-band top, which frees 8.62 eV. Its luminescence isn't settled, since its levels aren't, so these numbers are only for information. The atoms then move, by 8.2 amu^½ Å in mass-weighted distance, and give 3.68 eV to phonons, so the emission peaks at 4.94 eV. Of that relaxation, 0.65 eV is the correction for the cell's size, mostly for the ions' polarisation beyond it. The motion and its forces are only those within the cell. By the forces that set off that motion, the phonons' mean energy is 43 meV, and so the Huang–Rhys factor is 85. That makes the band 0.94 eV wide at half its height in the cold, and 1.14 eV at 300 K. The two states' parabolas cross 1.7 eV up, which is the classical barrier to capture without light. Any error in HSE06's gap passes into these energies.", "At a charge of −1 at least one starting structure didn't settle, or rearranged the whole cell, and is left out."], "on_the_method": {"known_error": "This sort of defect wasn't checked systematically, but donors' levels deeper than 0.1 eV were 0.4 eV from measured ones on average, and anion vacancies' 0.6 eV; formation energies were 0.5 eV off for Schottky and Frenkel pairs, nearly all in halides, and a like calculation of neutral oxygen vacancies was 0.8 eV off."}}, "run_times": {"this_property": ["Our DFT code, r²SCAN single point (18 atoms, 50 k-points): 7 s on 4 vCPUs (AMD EPYC).", "Our DFT code, HSE06 single point with band energies (18 atoms, 3×3×3 k-mesh, bands at 1 k-point): 25 s on 16 vCPUs (AMD EPYC).", "Our DFT code, r²SCAN single point with band energies (18 atoms, 108 k-points, bands at 4 k-points): 10 s on 4 vCPUs (AMD EPYC).", "Our DFT code, r²SCAN DFPT Γ-point phonons, permittivity and Born charges with their ground state (18 atoms, 50 k-points, further k-points of its own for the field's response): 27 s on 16 vCPUs (AMD EPYC).", "pydefect, finite-size charge corrections, 10 runs: 2 to 3 s each on 4 vCPUs (Intel Xeon), summing to 23 s.", "Its runs, timed or not, include those on the perfect crystal, and any on an element, but not those behind its hull of competing phases."]}}